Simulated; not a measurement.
{"formula": "Mg8Rh2Au", "space_group": "C2/m", "property": "Bader charges", "method": {"name": "r²SCAN, with Bader's analysis of the density", "program": "our DFT code", "known_error": "In our tests on over 100 crystals, our DFT code's and VASP's mean charges of an element differed by 0.01 e in the median, and by about 0.3 e at most, in perchlorates, where our DFT code's match a calculation with all the electrons."}, "notes": ["Sites are numbered by element in the order of the structure's list, and are given only where an element's atoms differ by 0.05 e or more.", "A Bader charge is not an oxidation state: in a salt it's usually smaller, and in an alloy it also counts how the atoms share the space.", "Our own script averages the atoms' charges, and gives any maximum of the density on a bond between two like atoms of a non-metal or metalloid to those atoms.", "Electrons between the atoms, as in an electride, count as an atom's unless the density has a maximum there.", "The values leave out spin–orbit coupling."], "values": {"mean_charges_e": {"Mg": 1.46, "Rh": -4.14, "Au": -3.41}, "charges_of_unlike_sites_e": {"Mg1": 1.48, "Mg2": 1.47, "Mg3": 1.48, "Mg4": 1.4}, "mean_basin_volumes_Å3": {"Mg": 7.0, "Rh": 47.3, "Au": 47.2}}, "structure": {"cell": {"a": 14.421, "b": 4.438, "c": 6.723, "beta": 112.88}, "sites": [["Mg", "4i", 0.1193, 0, 0.4507], ["Mg", "4i", 0.1751, 0, 0.9194], ["Mg", "4i", 0.3357, 0, 0.7726], ["Mg", "4i", 0.4653, 0, 0.2636], ["Rh", "4i", 0.2951, 0, 0.3449], ["Au", "2a", 0, 0, 0]], "relaxed_in": "r²SCAN", "starting_structure": "a calculated one from the Alexandria database"}, "ground_state": {"method": "r²SCAN", "program": "our DFT code", "energy_above_hull_meV_per_atom": 26, "magnetic_order": "none"}, "run_times": {"this_property": ["Our DFT code, r²SCAN single point with Bader charges (11 atoms, 432 k-points): 14 s on 16 vCPUs (AMD EPYC)."]}}